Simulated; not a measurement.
{"property": "capture of carriers at a defect's level", "host": "4H-SiC", "formula": "SiC", "space_group": "P6_3mc", "defect": "F on a site of C next to vanadium (V, which isn't a vacancy) on a site of Si", "symbol": "F_C–V_Si", "level": "(+1/0)", "lies_on": "the hexagonal site of C and the quasi-cubic site of Si", "method": "Every value is calculated by DFT, and not measured, in our plane-wave PAW DFT code. Each is under its method's name: the screened hybrid HSE06; DD-r²SCAN, which is r²SCAN with a share of 1/ε∞ = 0.151 of unscreened exact exchange; the middle-range hybrid HISS; or plain r²SCAN, whose gap is too narrow. The cell has 160 sites, on r²SCAN's lattice, with a shifted 2×2×2 k-mesh and smooth cutoffs centred on 510 eV (HSE06 and HISS) and 570 eV (DD-r²SCAN and r²SCAN). Each charge's start came from a search of many sites, shapes and spins in r²SCAN and HSE06, on an earlier build. HSE06 relaxed those starts. To find two states that a downhill path joins, one charge's structure is then given the other charge and relaxed. Each method relaxed both states at those spins, and followed each along the line through the minima, with closed shells kept unpolarised. Lower electronic states were searched for at both minima's structures, and not at the other points. The points take a looser SCF tolerance than the default, which moved a test's energy by under 0.2 meV. Where the carrier leaves its orbital on the defect, the difference of the two curves is extended as a straight line. Levels have Kumagai and Oba's correction (Phys. Rev. B 89, 195205), and count from that method's own band edges. The ions beyond the cell are added, as a second vibration that a point charge displaces, to the relaxation energies, Huang–Rhys factors, light, barriers and cross-sections. Cross-sections follow Alkauskas, Yan and Van de Walle (Phys. Rev. B 90, 075202), on each method's anharmonic curves. All take HSE06's electron–phonon coupling with the bands within 26 meV of the edge, uncorrected for the cell's charge, and a point charge's Sommerfeld factor at HSE06's harmonic mean mass. That analysis is by our own code. There is no spin–orbit coupling, dispersion term, vibrational entropy or narrowing of the gap by vibrations.", "lab_check": {"result": "This kind missed most of the marks that were set before it was compared with measurements. Only its levels passed. The figures are HSE06's, mostly for Si, Ge and GaN, and no gate oxide or silicon nitride was checked.", "levels": "Passed in HSE06 and DD-r²SCAN, and missed in the other two. 55 of 57 were found, and missed by 0.13 eV on average (10% of the gap), and by up to 0.67. DD-r²SCAN's missed by 0.13, HISS's by 0.18 and r²SCAN's by 0.28. Differences within a host missed by 0.14 eV, which is 90% of their mean size, though those over 0.2 eV had the right sign in 93% of pairs. The only three in oxides (Ga₂O₃ and ZnO) were all about 0.4 eV too shallow (34 to 71% of their depth). HSE06's gaps of GaN and AlN are 8% too narrow, and the other hybrids' 5 to 16% too wide. Oxides' gaps may be further off.", "relaxation_energies": "Missed. 20 were too large by 0.17 eV on average (53% of the measured mean), as an offset and not a factor, and the other hybrids' were larger still. In GaN about 0.07 eV of that comes from how the measured ones are defined. Changes within a host were good to 28%, and those over 0.1 eV had the right sign in 96% of pairs. Ten phonon energies were 37% too low, largely as they leave out the ions beyond the cell.", "light": "Missed. All 16 energies were too low, by 0.45 eV on average (17%; DD-r²SCAN's missed by 12% and HISS's by 11%) and by up to 1.3 in ZnO, though changes over 0.2 eV within a host all had the right sign. Ten widths in GaN were within 11% on average, but their order was unreliable.", "cross_sections": "Missed badly. 30 of 44 got a value. The 16 that release under three times their relaxation energy were off by a median factor of 10, and by up to 10⁵. The other 14 were off by a median factor of about 6,000, and by up to 10¹⁰ or more, nearly all too low, as were all 7 at attractive centres.", "barriers": "Missed. The cross-sections' own had a value for only 11, which missed by 0.02 eV on average, or as much as their size. Of the 16 classical barriers on the curves, 8 were under 0.1 eV, and the rest were 0.12 to 2.3 eV. So a high barrier or a small cross-section here doesn't show that the real capture is slow."}, "known_error": "A random sample, of 69 levels of 25 defects, was repeated in HSE06 in a cell about twice as large, at one k-point. In gaps over 2 eV the levels moved by 0.3% of the gap on average, the relaxation energies by 1.5% of their mean and the barriers by 5% of theirs. In narrower gaps those were 1.3%, 7% and 27%, the last mostly in a few cases. Cross-sections typically moved under twofold, but at worst by over 10⁵ (in Ge). By the later, fuller set of those repeats, about one in nine distances between the minima, and one in seven Huang–Rhys factors, moved by 10% or more. Searching 26 crossings in all coordinates changed their barriers by about 20% of their mean, and lowered 5 by over 0.1 eV. In a small cell, VASP's HSE06 repeated 172 sums of the two relaxation energies to 0.3% of their mean in the wider gaps, and to 0.5% in the narrower. In one more it ended in another electronic state, and was 55% higher. A barrier that rests on an extended curve is rough. Searching 61 defects again, with three times the random moves, found a lower state at 7 of their 183 stable charges (4%).", "definitions": "Q is the mass-weighted distance along the straight line from the higher charge's minimum (x = 0) to the lower's (x = 1). A charge's relaxation energy is its energy at the other's structure above its own minimum. Its phonon energy is from the cell's curvature along Q about that minimum, and its Huang–Rhys factor counts the phonons in its relaxation. A barrier on the curves is the least classical energy at which the two states meet, with the carrier at its band's edge. Tunnelling or a crossing off the line can make a real activation energy far lower, and a repulsive centre's field adds to it. Marcus's is (released − λ)²/4λ, for the mean relaxation energy λ, where the two are within twofold. A capture is inverted if it releases more than the final charge's relaxation energy. Light's energies are vertical ones, between the level and that band's edge. They're given where they lie in the gap and both charges keep the carrier on the defect, and don't show that it glows. A width is at half height, for a Gaussian. It takes one vibration along the line for all those in the cell, and so is narrower than they would give wherever soft and stiff ones both take part. A cross-section is for direct capture by many phonons alone, into one final structure, and is the coefficient over √(3kT/m), with the density-of-states mass. It leaves out capture through excited or hydrogen-like states, other vibrations, Auger capture and light, so a real one can be far larger. The carrier is taken to be in its band, though many oxides trap holes by themselves. A host's atom between the sites, with an empty site beside it, has sometimes just swung aside by about 1 Å, with its bonds whole. A small v is a vacancy.", "notes_with_values_in_HSE06_unless_they_name_another_method": ["Some of these results are doubtful; see the notes after them."], "band_gap_eV": {"HSE06": 3.14, "DD-r²SCAN": 3.5, "HISS": 3.68, "r²SCAN": 2.61}, "level_above_valence_band_eV": {"HSE06": 1.72, "DD-r²SCAN": 1.92, "HISS": 2.13, "r²SCAN": 1.38}, "distance_between_the_minima_u½Å": {"HSE06": 3.79, "DD-r²SCAN": 3.79, "HISS": 4.0, "r²SCAN": 3.58}, "longest_move_of_an_atom_Å": {"HSE06": 0.53, "DD-r²SCAN": 0.54, "HISS": 0.56, "r²SCAN": 0.51}, "part_of_each_relaxation_energy_from_ions_beyond_the_cell_eV": 0.09, "states": [{"charge": 1, "net_spin_μB": 1, "structure_in_HSE06": "One V lies on a 4-fold site of Si, with 3 C at 1.98 to 2.04 Å and 1 F at 2.07 Å. One F lies 0.62 Å from a 4-fold site of C, with 2 Si at 1.87 to 1.92 Å and 1 V at 2.07 Å. Those two atoms are 2.07 Å apart.", "relaxation_energy_eV": {"HSE06": 0.82, "DD-r²SCAN": 0.89, "HISS": 1.21, "r²SCAN": 0.56}, "phonon_energy_meV": {"HSE06": 28, "DD-r²SCAN": 29, "HISS": 30, "r²SCAN": 27}, "Huang_Rhys_factor": {"HSE06": 27.0, "DD-r²SCAN": 28.0, "HISS": 37.0, "r²SCAN": 18.0}}, {"charge": 0, "net_spin_μB": 2, "structure_in_HSE06": "One V lies on a 4-fold site of Si, with 1 F at 1.98 Å and 3 C at 1.99 to 2.03 Å. One F lies 0.89 Å from a 4-fold site of C, with 1 Si at 1.65 Å and 1 V at 1.98 Å. Those two atoms are 1.98 Å apart.", "relaxation_energy_eV": {"HSE06": 0.62, "DD-r²SCAN": 0.65, "HISS": 0.68, "r²SCAN": 0.56}, "phonon_energy_meV": {"HSE06": 30, "DD-r²SCAN": 31, "HISS": 32, "r²SCAN": 29}, "Huang_Rhys_factor": {"HSE06": 19.0, "DD-r²SCAN": 19.0, "HISS": 19.0, "r²SCAN": 17.0}}], "electron_capture": {"reaction": "F_C–V_Si(+1) + e⁻ → F_C–V_Si(0)", "centre": "attractive", "energy_released_eV": {"HSE06": 1.42, "DD-r²SCAN": 1.58, "HISS": 1.55, "r²SCAN": 1.23}, "barrier_on_the_curves_eV": {"HSE06": "not found, as the level stops moving", "DD-r²SCAN": "not found, as the level stops moving", "HISS": "not found, as the level stops moving", "r²SCAN": "not found, as the level stops moving"}, "Marcus's_barrier_eV": {"HSE06": 0.17, "DD-r²SCAN": 0.22, "HISS": 0.1, "r²SCAN": 0.2}, "emitted_light_eV": {"HSE06": 0.8, "DD-r²SCAN": 0.93, "HISS": 0.88, "r²SCAN": 0.67}, "its_width_at_0_K_eV": {"HSE06": 0.26, "DD-r²SCAN": 0.26, "HISS": 0.26, "r²SCAN": 0.26}, "absorbed_light_that_frees_the_carrier_eV": {"HSE06": 2.25, "DD-r²SCAN": 2.47, "HISS": 2.76, "r²SCAN": 1.79}, "no_cross_section": "The curves give none."}, "hole_capture": {"reaction": "F_C–V_Si(0) + h⁺ → F_C–V_Si(+1)", "centre": "neutral", "energy_released_eV": {"HSE06": 1.72, "DD-r²SCAN": 1.92, "HISS": 2.13, "r²SCAN": 1.38}, "barrier_rests_on_an_extended_curve_in": "DD-r²SCAN and HISS", "barrier_on_the_curves_eV": {"DD-r²SCAN": "1.1 to 2.0, by where the extension begins"}, "Marcus's_barrier_eV": {"HSE06": 0.34, "DD-r²SCAN": 0.43, "HISS": 0.37, "r²SCAN": 0.3}, "emitted_light_eV": {"HSE06": 0.9, "DD-r²SCAN": 1.03, "HISS": 0.92, "r²SCAN": 0.82}, "its_width_at_0_K_eV": {"HSE06": 0.28, "DD-r²SCAN": 0.31, "HISS": 0.39, "r²SCAN": 0.27}, "absorbed_light_that_frees_the_carrier_eV": {"HSE06": 2.34, "DD-r²SCAN": 2.57, "HISS": 2.81, "r²SCAN": 1.93}, "doubts_on_the_cross_section": "With the coupling at F_C–V_Si(0) instead, HSE06 gives 1.9e-21 cm².", "direct_multiphonon_cross_section_at_300_K_cm²": {"HSE06": 9.3e-20, "HISS": 3.8e-18, "r²SCAN": 3.4e-19}, "its_range_among_the_hybrids_in_decades": 1.6, "in_HSE06": {"coupling_eV_per_u½Å": 0.015, "coupling_taken_at": "F_C–V_Si(+1)", "Sommerfeld_factor_at_300_K": 1.0, "coefficient_at_300_K_cm³_per_s": 8.5e-13, "cross_section_cm²": {"150 K": 9.6e-20, "450 K": 1.2e-19}, "its_activation_energy_near_300_K_eV": 0.01}}, "agreement_between_methods": {"the_level_lies": {"in the gap's upper half": "HSE06, DD-r²SCAN, HISS and r²SCAN"}, "the_electron's_capture_is": {"inverted": "HSE06, DD-r²SCAN, HISS and r²SCAN"}, "the_hole's_capture_is": {"inverted": "HSE06, DD-r²SCAN, HISS and r²SCAN"}, "range_of_λ_among_the_hybrids_as_percent_of_its_mean": 27}, "atoms_in_HSE06": {"orbital_that_takes_the_carrier": "By Löwdin's projections at x = 0.4 and one k-point, which can make like atoms differ, it has 41% on Si3 (mostly p), 11% on V1 (mostly d) and 10% on Si2 (mostly p), and 6% on the half of the atoms that is furthest from the defect.", "bonds_and_near_distances_that_change_most_Å_from_+1_to_0": ["Si2–F1 1.923 → 2.283", "Si1–F1 1.867 → 1.645", "C4–Si2 1.818 → 1.930", "Si3–C6 1.853 → 1.955", "V1–F1 2.069 → 1.982", "Si4–C5 1.932 → 1.858"], "columns": "atom | place at x = 0, in Å from the defect's middle | move to x = 1, in Å | moments at x = 0 and 1, in μB | Bader charges likewise", "nearest_atoms": ["V1 | -0.28 -0.88 0.47 | 0.04 -0.02 0.07 | 1.70 1.79 | 1.52 1.54", "F1 | 0.28 0.88 -0.47 | -0.12 -0.39 -0.34 | -0.04 0.03 | -0.97 -0.95", "Si1 | -0.17 0.85 -2.28 | -0.01 -0.06 -0.11 | -0.01 0.01 | 2.90 2.97", "Si2 | 1.57 1.85 0.57 | -0.30 -0.01 0.09 | -0.01 0.01 | 2.88 2.33", "C1 | -1.88 -1.87 -0.14 | 0.03 0.00 -0.02 | 0.00 0.01 | -2.63 -2.64", "C2 | -0.24 -0.93 2.48 | 0.01 0.01 0.05 | 0.00 0.00 | -2.64 -2.65", "C3 | 1.40 -1.86 -0.14 | -0.01 -0.03 -0.02 | 0.00 0.01 | -2.65 -2.64", "Si3 | -1.95 1.76 0.63 | 0.28 0.04 0.02 | -0.36 0.02 | 2.22 1.98", "C4 | 2.91 0.84 -0.12 | -0.14 0.03 0.03 | 0.00 0.00 | -2.86 -2.79", "C5 | -0.22 -0.94 -2.61 | -0.01 -0.06 -0.14 | 0.00 0.00 | -2.85 -2.87", "C6 | -3.38 0.82 -0.11 | 0.16 0.03 0.02 | -0.05 0.01 | -2.86 -2.79", "Si4 | -0.23 -0.95 -4.54 | 0.00 -0.04 -0.07 | 0.00 0.00 | 2.85 2.88"]}, "curves_in_HSE06": {"columns": "x | Q in u½Å | the cell's energy in eV above its own minimum, of F_C–V_Si(+1) | of F_C–V_Si(0). Brackets mark a point that the curve leaves out, as one charge's electrons are changing their state there or before it, and a dash one that wasn't obtained.", "points": ["-1.14 | -4.32 | 2.612 | (3.150)", "-0.87 | -3.28 | 1.418 | 2.022", "-0.60 | -2.27 | 0.627 | 1.271", "-0.35 | -1.32 | 0.195 | 0.840", "0.00 | 0.00 | 0.000 | 0.533", "0.20 | 0.76 | 0.049 | 0.424", "0.40 | 1.52 | 0.173 | 0.306", "0.60 | 2.27 | 0.341 | 0.172", "0.80 | 3.03 | 0.538 | 0.053", "1.00 | 3.79 | 0.733 | 0.000", "1.34 | 5.09 | 1.144 | 0.222", "1.55 | 5.88 | 1.634 | 0.626", "1.79 | 6.80 | (2.530) | 1.421", "2.04 | 7.72 | (3.837) | 2.625"]}, "host_crystal": {"primitive_cell_Å": ["3.0779 0.0000 0.0000", "-1.5390 2.6655 0.0000", "0.0000 0.0000 10.0772"], "supercell_matrix": [[0, 4, 0], [2, -1, -1], [-5, -2, 0]], "nearest_image_Å": 12.3, "means_over_directions_in_r²SCAN": {"optical_permittivity": 6.64, "static_permittivity": 10.0, "mean_longitudinal_optical_phonon_meV": 121}, "masses_of_one_band_and_valley_in_HSE06": {"electron": {"density_of_states": 0.35, "harmonic_mean": 0.34}, "hole": {"density_of_states": 1.6, "harmonic_mean": 0.68}}}, "notes_on_the_results": {"notes_with_values_in_HSE06_unless_they_name_another_method": ["F_C–V_Si(+1) is never the lowest charge (a negative U), by at least 0.01 eV: +2 and 0 are equal at 1.56 eV from the valence band's edge, though their lowest states and its own aren't all on one kind of site.", "In the search for starts F_C–V_Si(+1) had another spin within 0.1 eV, so its spin is undecided.", "F_C–V_Si(+1) has opposed moments, and may be a broken-symmetry stand-in for its true spin state.", "This F_C–V_Si(0) lies 0.17 eV above the lowest that was found at that charge, which lies on the hexagonal site of Si and the quasi-cubic site of C. The level between the two charges' lowest states, which needs a change of site, is at 1.55 eV from the valence band's edge.", "In HSE06, DD-r²SCAN, HISS and r²SCAN the level stops moving along the line before it reaches the conduction band. An excited state, which an extended curve may follow, or other motions could still take it there, so this doesn't show that electrons are captured slowly.", "In HSE06 and DD-r²SCAN the carrier moves to other atoms on the way to the valence band, and the curves follow it. Its first orbital might give a lower barrier."]}, "run_times": ["HSE06 relaxation and search for lower electronic states in our DFT code, 4 runs (160 atoms): 37 to 77 s each on one H100.", "HSE06 in our DFT code: both charges' relaxations, the points of both curves, and the searches for lower electronic states (160 atoms): 414 s on one H100.", "HSE06 relaxation of the perfect supercell, and band edges in the primitive cell, in our DFT code (160 atoms): 17 s on one H200.", "HSE06 electron–phonon couplings with the band edges in our DFT code (160 atoms): 227 s on one H100.", "DD-r²SCAN in our DFT code: both charges' relaxations, the points of both curves, and the searches for lower electronic states (160 atoms): 626 s on one H100.", "DD-r²SCAN relaxation of the perfect supercell, and band edges in the primitive cell, in our DFT code (160 atoms): 17 s on one H200.", "HISS in our DFT code: both charges' relaxations, the points of both curves, and the searches for lower electronic states (160 atoms): 609 s on one H100.", "HISS relaxation of the perfect supercell, and band edges in the primitive cell, in our DFT code (160 atoms): 24 s on one H200.", "r²SCAN in our DFT code: both charges' relaxations, the points of both curves, and the searches for lower electronic states (160 atoms): 2,673 s on 32 vCPUs (AMD EPYC 9755).", "r²SCAN relaxation of the perfect supercell, and band edges in the primitive cell, in our DFT code (160 atoms): 28 s on 32 vCPUs (AMD EPYC)."]}